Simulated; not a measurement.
{"reaction": "[Fe(C₂H₅NO₂)(OH)(H₂O)₄]²⁺ + C₂H₄NO₂⁻ ⇌ [Fe(C₂H₄NO₂)₂(H₂O)₂]⁺ + 3 H₂O", "what": "Binding of C₂H₄NO₂⁻, to give Fe(III) with 2 × glycinate, at a net charge of +1", "ligand": {"name": "glycinate", "as_a_neutral_molecule": "C₂H₅NO₂", "SMILES_without_its_movable_protons,_and_with_its_donors_numbered": "[NH2:1]CC([O-:2])=[O:3]"}, "about": "An equilibrium in water at 25 °C and infinite dilution, of the sort that decides what wet etches, cleans and polishes dissolve and keep in solution. A complex here has one central atom, and is given in its lowest form found, with whatever number of bound waters that has. Ions and ligands are crossed to fill series, so many of these species would really precipitate, polymerise or react further, or form too slowly to be seen, and none of that is considered.", "series": ["Binding of C₂H₄NO₂⁻, to give M(III) with 2 × glycinate, at a net charge of +1", "Binding of L, with a charge of −1, to give Fe(III) with 2 × L, at a net charge of +1", "Binding of C₂H₄NO₂⁻, to give Fe(III) with n × glycinate, at a net charge of +3 − n"], "method": {"solvent": "There are two models of the water, both inside a continuum. The fuller one gives each solute 12 explicit outer waters, beyond any that are bound to its centre. The other has no outer waters. The continuum has no hydrogen bonds, and hydrates small or highly charged ions too weakly, so without outer waters a reaction that neutralises charge is often too favourable by many powers of ten.", "structures": "The learned potential OrbMol-v2, with a cheap continuum and corrections from DFT, searched the number of bound waters, the donors, the protons' places, the shape and the conformation. The lowest forms were then relaxed in B3LYP-D4 by PySCF, in C-PCM water with SMD's radii, with def2-SVP on H to F, def2-TZVP on heavier atoms (less the main groups' f functions), and diffuse functions on N, chalcogens and halogens. They were ranked by their free energy in ωB97M-V, the main method, less 8 kJ/mol for each bound water, which is our estimate of its gain from outer waters. The lowest was given outer waters, as were any close second and any likely form with one or two more bound waters, which may last only among outer ones. The lowest of those was then taken, by that method and the potential's vibrations, or by DFT's own where those were in doubt. It's used in every method. The model with no outer waters uses the form from which that cluster was begun, which needn't be its own lowest. Except under its clusters, a species is described below as it is with no outer waters.", "outer_waters": "The learned potential searched about 250 arrangements of the outer waters on that form, and B3LYP-D4 relaxed the whole of the likeliest cluster in which the solute keeps its protons and ligands. Its vibrations are from one-sided differences of DFT's forces, less the potential's estimate of their anharmonic error. A solute X has the chemical potential of X(H₂O)₁₂, less that of (H₂O)₁₂ at a twelfth of the liquid's concentration. One minimum so stands for the liquid's many arrangements. Bound waters may come off as it relaxes, which leaves more than 12 outer ones, and those further ones are subtracted at water's own chemical potential. The solute's conformation isn't searched again among the waters, so it may keep an inner hydrogen bond that they would really open. A free ligand, or an ion with only water's ligands, usually has the mean of two or three independent searches. Any CCSD(T) value with outer waters is ωB97M-V's, plus what CCSD(T) changes in the reaction without them, in which each proton is for this counted as H₃O⁺ less H₂O. There is none if a species has another form among the waters.", "free_energies": "All methods share the terms for nuclear motion: a rigid rotor with B3LYP-D4's unscaled harmonic vibrations, from differences of its forces, with Grimme's free-rotor entropy for modes under about 100 cm⁻¹. Small imaginary wavenumbers, which waters' nearly free turns often give, count as real. The terms include the spin's multiplicity and the symmetry number, which for a complex and its clusters is that of its donors on the nearest ideal polyhedron, halved if it's chiral and its ligand isn't. A linear complex has the whole molecule's, if that is larger. Other forms, conformers and orbital degeneracy aren't counted. Solutes are at 1 mol/L, and water is the pure liquid.", "stand_ins": "So it searched again, with a closed-shell element standing in for the centre, for the forms of [Fe(C₂H₅NO₂)(OH)(H₂O)₄]²⁺, and for the forms of [Fe(C₂H₄NO₂)₂(H₂O)₂]⁺. DFT relaxed both results with the real element, and the second was taken if it was clearly lower or a new form.", "energies": "Final energies are single points by PySCF, in the def2-TZVPD basis with density fitting, in SMD's continuum of water at 25 °C, with SMD18's radii for Br and I and at least 2 Å for each metal. Elements past Kr have def2's scalar-relativistic core potentials, and there is no other relativity, no spin–orbit coupling and no counterpoise correction. The second continuum is C-PCM, with 1.2 times the van der Waals radii (1.32 Å for H, and at least 2.4 Å for metals) and no surface tensions. The values in a vacuum are on the same structures. There most ions with two or more negative charges don't bind their last electrons, which only the basis holds in. Open shells are unrestricted. Several fillings of the centre's open shell were tried where its levels lie close.", "water": "With outer waters, a water molecule's chemical potential is the step from (H₂O)₁₂ to (H₂O)₁₃, by the means of about 16 searches of each. Without them, it's that of one molecule in the continuum, at 55.34 mol/L.", "properties": "Charges, spins and Wiberg's bond orders are of ωB97M-V's orbitals in SMD, in intrinsic atomic orbitals that are built on the free atoms' Hartree–Fock orbitals. The frontier levels are that calculation's too, where the lowest empty one is often a diffuse state, and the dipole is about the centre of mass.", "tests": "Of 464 species that were searched again with twice the starts, 13 came out over 14 kJ/mol lower with outer waters, which is 2.5 powers of ten in a constant, and 13 as much higher. The largest fall was 25 kJ/mol. Of 925 searches of outer waters on ions that had several, 1 ended over 25 kJ/mol above their middle one, or the lower of two. Such a stray is left out, but wouldn't be noticed in a complex with a ligand, which nearly always has only one. In 189 reactions with no outer waters, ωB97M-V/def2-QZVPPD was 2.9 kJ/mol from the main method on average (4.2% of their free energies' mean size). In 189 reactions with no outer waters, ωB97M-V by Psi4 was 0.9 kJ/mol from the main method on average (1.3% of their free energies' mean size).", "runs": "The runs below include those on rival forms, whose warnings needn't apply to the forms that are used."}, "results": [{"model": "with 12 outer waters", "equation": "[Fe(C₂H₅NO₂)(OH)(H₂O)₄]²⁺ + C₂H₄NO₂⁻ ⇌ [Fe(C₂H₄NO₂)₂(H₂O)₂]⁺ + 3 H₂O", "known_error": "Against 553 binding constants that were measured, or follow from measured constants, ωB97M-V's values with 12 outer waters were 2.5 powers of ten off on average (50% of their mean size), with a mean error of +1.8. The other methods' average misses were: PBE0-D3(BJ) 3.3, r²SCAN-D4 2.9, CCSD(T) 2.5 (on 131). Between like-charged cases that differ only in the ion or the ligand, the 2741 changes were off by 67% of their measured mean size, and 92% of the 1754 of a power of ten or more had the right sign. Within one oxidation state, the 2708 changes were off by 67% of their measured mean size, and 92% of the 1736 of a power of ten or more had the right sign. The check of ωB97M-V, whose marks were 2 powers of ten, 50% and 85%, was missed. For the 172 with a ligand that we class, like this one, as binding by two donors, the mean error was +2.3, with a standard deviation of 1.8. For the 137 with this case's charges, the mean error was +1.3, with a standard deviation of 2.0. For the 19 with this ion, the mean error was +2.4, with a standard deviation of 4.2. For the 20 with this ligand, the mean error was +0.5, with a standard deviation of 1.9.", "scatter": "Independent searches of one solute's outer waters scatter by about 6 kJ/mol, which here is a standard deviation of about 1.5 in the value.", "log₁₀ K of binding": {"ωB97M-V": 7.6, "PBE0-D3(BJ)": 9.0, "r²SCAN-D4": 6.2}, "agreement": "The 3 methods agree in sign, and span 2.8, or 37% of ωB97M-V's value. They share the structures and the model of the water, whose errors aren't in that spread."}, {"model": "with no outer waters", "equation": "[Fe(C₂H₅NO₂)(OH)(H₂O)₄]²⁺ + C₂H₄NO₂⁻ ⇌ [Fe(C₂H₄NO₂)₂(H₂O)₂]⁺ + 3 H₂O", "known_error": "Against 553 binding constants that were measured, or follow from measured constants, ωB97M-V's values with no outer waters were 9.3 powers of ten off on average (185% of their mean size), with a mean error of +9.3. The other methods' average misses were: PBE0-D3(BJ) 10.0, r²SCAN-D4 10.1, LC-ωPBE-D3(BJ) 10.4, CCSD(T) 9.1 (on 188). Between like-charged cases that differ only in the ion or the ligand, the 2741 changes were off by 121% of their measured mean size, and 93% of the 1754 of a power of ten or more had the right sign. Within one oxidation state, the 2708 changes were off by 120% of their measured mean size, and 93% of the 1736 of a power of ten or more had the right sign. The check of ωB97M-V, whose marks were 2 powers of ten, 50% and 85%, was missed. For the 172 with a ligand that we class, like this one, as binding by two donors, the mean error was +9.8, with a standard deviation of 4.6. For the 137 with this case's charges, the mean error was +7.7, with a standard deviation of 4.2. For the 19 with this ion, the mean error was +18.2, with a standard deviation of 9.7. For the 20 with this ligand, the mean error was +7.0, with a standard deviation of 3.0.", "log₁₀ K of binding": {"ωB97M-V": 16.4, "PBE0-D3(BJ)": 17.3, "r²SCAN-D4": 15.2, "LC-ωPBE-D3(BJ)": 18.5}, "agreement": "The 4 methods agree in sign, and span 3.3, or 20% of ωB97M-V's value. They share the structures and the model of the water, whose errors aren't in that spread.", "in_another_continuum": {"ωB97M-V in C-PCM": 20.7}}], "free_energy's_parts_kJ_per_mol": {"ωB97M-V energy in a vacuum": -768.2, "ωB97M-V SMD solvation": 704.6, "B3LYP-D4 nuclear motion, with spin and symmetry": -29.9, "total with no outer waters": -93.4, "ωB97M-V change to the model with outer waters": 50.0, "total with 12 outer waters": -43.4}, "species": [{"species": "[Fe(C₂H₅NO₂)(OH)(H₂O)₄]²⁺", "spin": "sextet", "spins_tried": ["sextet"], "ωB97M-V_⟨S²⟩": 8.757, "coordination_number": 6, "shape": "octahedral", "opposite_each_other": ["H₂O and H₂O", "H₂O and OH", "H₂O and carboxyl O of C₂H₅NO₂"], "bonds_to_the_centre": [{"donor": "carboxyl O of C₂H₅NO₂", "B3LYP-D4_lengths_Å": [2.015], "ωB97M-V_bond_orders": [0.29]}, {"donor": "OH", "B3LYP-D4_lengths_Å": [1.841], "ωB97M-V_bond_orders": [0.68]}, {"donor": "H₂O", "B3LYP-D4_lengths_Å": [2.075, 2.108, 2.12, 2.203], "ωB97M-V_bond_orders": [0.24, 0.2, 0.2, 0.15]}], "ωB97M-V_charges_e": {"Fe": 1.91, "C₂H₅NO₂": 0.29, "H₂O, on average": 0.09, "OH": -0.57}, "ωB97M-V_spin_on_the_centre": 4.31, "the_ligands'_movable_protons_are_on": {"amine N": 1}, "most_positive_proton": {"on": "O", "ωB97M-V_charge_e": 0.446, "B3LYP-D4_bond_length_Å": 0.972}, "ωB97M-V_levels_eV": {"highest filled": -10.878, "lowest empty": -1.366}, "ωB97M-V_dipole_D": 17.94, "ωB97M-V_SMD_solvation_energy_kJ_per_mol": -926.6, "B3LYP-D4_zero_point_energy_kJ_per_mol": 510.7, "symmetry_number": 1, "searched": {"relaxations by the learned potential": 880, "constitutions ranked by DFT": 111, "forms that DFT began to relax": 35}, "other_forms": [{"form": "[Fe(C₂H₄NO₂)(H₂O)₄]²⁺", "spin": "sextet", "shape": "octahedral", "donors": {"amine N of C₂H₄NO₂": 1, "carboxyl O of C₂H₄NO₂": 1, "H₂O": 4}, "free_energy_above_it_with_no_outer_waters_kJ_per_mol": {"ωB97M-V": 11.4, "PBE0-D3(BJ)": 11.3, "r²SCAN-D4": 21.7, "LC-ωPBE-D3(BJ)": 7.9}}, {"form": "[Fe(C₂H₅NO₂)(OH)(H₂O)₃]²⁺", "spin": "sextet", "shape": "octahedral", "donors": {"carboxyl O of C₂H₅NO₂": 2, "H₂O": 3, "OH": 1}, "the_ligands'_movable_protons_are_on": {"amine N": 1}, "free_energy_above_it_with_no_outer_waters_kJ_per_mol": {"ωB97M-V": 11.8, "PBE0-D3(BJ)": 14.1, "r²SCAN-D4": 14.4, "LC-ωPBE-D3(BJ)": 8.8}}], "its_clusters_with_outer_waters": [{"hydrogen_bonds_given_to_the_outer_waters": 11, "hydrogen_bonds_taken_from_them": 4, "ωB97M-V_charge_on_them_e": 0.53, "B3LYP-D4_bonds_to_the_centre_Å": {"carboxyl O of C₂H₅NO₂": [1.986], "OH": [1.866], "H₂O": [2.053, 2.111, 2.125, 2.207]}, "ωB97M-V_chemical_potential_less_that_with_no_outer_waters_kJ_per_mol": -45.2}]}, {"species": "C₂H₄NO₂⁻", "spin": "singlet", "most_positive_proton": {"on": "N", "ωB97M-V_charge_e": 0.298, "B3LYP-D4_bond_length_Å": 1.021}, "ωB97M-V_most_negative_donor's_charge_e": -0.8, "ωB97M-V_levels_eV": {"highest filled": -9.152, "lowest empty": 1.204}, "ωB97M-V_dipole_D": 8.14, "ωB97M-V_SMD_solvation_energy_kJ_per_mol": -314.9, "B3LYP-D4_zero_point_energy_kJ_per_mol": 174.2, "symmetry_number": 1, "searched": {"relaxations by the learned potential": 132, "constitutions ranked by DFT": 1, "forms that DFT began to relax": 1}, "its_clusters_with_outer_waters": [{"hydrogen_bonds_given_to_the_outer_waters": 0, "hydrogen_bonds_taken_from_them": 6, "ωB97M-V_charge_on_them_e": -0.44, "ωB97M-V_chemical_potential_less_that_with_no_outer_waters_kJ_per_mol": -21.5}, {"hydrogen_bonds_given_to_the_outer_waters": 0, "hydrogen_bonds_taken_from_them": 6, "ωB97M-V_charge_on_them_e": -0.46, "ωB97M-V_chemical_potential_less_that_with_no_outer_waters_kJ_per_mol": -17.7}, {"hydrogen_bonds_given_to_the_outer_waters": 0, "hydrogen_bonds_taken_from_them": 5, "ωB97M-V_charge_on_them_e": -0.42, "ωB97M-V_chemical_potential_less_that_with_no_outer_waters_kJ_per_mol": -10.9}]}, {"species": "[Fe(C₂H₄NO₂)₂(H₂O)₂]⁺", "spin": "sextet", "spins_tried": ["sextet"], "ωB97M-V_⟨S²⟩": 8.755, "coordination_number": 6, "shape": "octahedral", "opposite_each_other": ["H₂O and carboxyl O of C₂H₄NO₂", "H₂O and carboxyl O of C₂H₄NO₂", "amine N of C₂H₄NO₂ and amine N of C₂H₄NO₂"], "bonds_to_the_centre": [{"donor": "carboxyl O of C₂H₄NO₂", "B3LYP-D4_lengths_Å": [1.965, 1.967], "ωB97M-V_bond_orders": [0.37, 0.37]}, {"donor": "amine N of C₂H₄NO₂", "B3LYP-D4_lengths_Å": [2.151, 2.152], "ωB97M-V_bond_orders": [0.26, 0.26]}, {"donor": "H₂O", "B3LYP-D4_lengths_Å": [2.102, 2.103], "ωB97M-V_bond_orders": [0.2, 0.2]}], "ωB97M-V_charges_e": {"Fe": 1.9, "C₂H₄NO₂, on average": -0.57, "H₂O, on average": 0.12}, "ωB97M-V_spin_on_the_centre": 4.31, "most_positive_proton": {"on": "O", "ωB97M-V_charge_e": 0.448, "B3LYP-D4_bond_length_Å": 0.973}, "ωB97M-V_levels_eV": {"highest filled": -10.081, "lowest empty": -1.351}, "ωB97M-V_dipole_D": 21.07, "ωB97M-V_SMD_solvation_energy_kJ_per_mol": -444.6, "B3LYP-D4_zero_point_energy_kJ_per_mol": 499.1, "symmetry_number": 1.0, "searched": {"relaxations by the learned potential": 1320, "constitutions ranked by DFT": 154, "forms that DFT began to relax": 37}, "other_forms": [{"form": "[Fe(C₂H₄NO₂)(C₂H₅NO₂)(OH)(H₂O)₂]⁺", "spin": "sextet", "shape": "octahedral", "donors": {"carboxyl O of C₂H₅NO₂": 1, "amine N of C₂H₄NO₂": 1, "carboxyl O of C₂H₄NO₂": 1, "OH": 1, "H₂O": 2}, "the_ligands'_movable_protons_are_on": {"amine N": 1}, "free_energy_above_it_with_no_outer_waters_kJ_per_mol": {"ωB97M-V": 9.8, "PBE0-D3(BJ)": 10.6, "r²SCAN-D4": 2.6, "LC-ωPBE-D3(BJ)": 14.4}}, {"form": "[Fe(C₂H₄NO₂)(C₂H₅NO₂)(OH)(H₂O)₃]⁺", "spin": "sextet", "shape": "octahedral", "donors": {"amine N of C₂H₄NO₂": 1, "carboxyl O of C₂H₅NO₂": 1, "H₂O": 3, "OH": 1}, "the_ligands'_movable_protons_are_on": {"amine N": 1}, "free_energy_above_it_with_no_outer_waters_kJ_per_mol": {"ωB97M-V": 29.8, "PBE0-D3(BJ)": 29.7, "r²SCAN-D4": 18.7, "LC-ωPBE-D3(BJ)": 38.3}}], "B3LYP-D4_harmonic_wavenumbers_cm⁻¹": "34 60 63 70 85 116 121 125 152 163 182 192 200 255 271 297 322 336 349 405 413 437 440 509 510 579 583 586 587 612 632 717 718 913 916 936 938 1059 1061 1072 1073 1156 1156 1308 1311 1315 1329 1362 1365 1418 1422 1573 1575 1576 1577 1671 1683 3080 3080 3141 3142 3475 3476 3547 3548 3728 3730 3807 3808", "B3LYP-D4_atoms_Å": "Fe 0.000 0.000 0.000; N -1.652 1.134 0.784; C -1.386 1.475 2.191; C 0.108 1.402 2.492; O 0.828 0.788 1.599; O 0.570 1.870 3.531; H -1.734 1.980 0.212; H -2.532 0.624 0.684; H -1.880 0.739 2.844; H -1.767 2.471 2.459; N 1.669 -1.312 -0.349; C 1.516 -2.530 0.463; C 0.061 -2.725 0.876; O -0.709 -1.688 0.718; O -0.326 -3.790 1.353; H 2.555 -0.840 -0.152; H 1.671 -1.536 -1.349; H 1.873 -3.428 -0.061; H 2.100 -2.426 1.390; O 0.884 1.504 -1.174; O -1.043 -0.360 -1.789; H 1.148 1.299 -2.088; H 1.630 1.980 -0.770; H -1.771 -1.003 -1.733; H -1.378 0.393 -2.305", "forms_compared_with_outer_waters": {"about": "Each is from its own search, and as DFT left it. Their free energies are by ωB97M-V and the learned potential's vibrations, and are unsure by about 10 kJ/mol. ", "forms": [{"form": "[Fe(C₂H₄NO₂)₂(H₂O)₂]⁺", "spin": "sextet", "shape": "octahedral", "donors": {"amine N of C₂H₄NO₂": 2, "carboxyl O of C₂H₄NO₂": 2, "H₂O": 2}, "free_energy_kJ_per_mol": 0}, {"form": "[Fe(C₂H₄NO₂)(C₂H₅NO₂)(OH)(H₂O)₂]⁺", "spin": "sextet", "shape": "octahedral", "donors": {"carboxyl O of C₂H₅NO₂": 1, "amine N of C₂H₄NO₂": 1, "carboxyl O of C₂H₄NO₂": 1, "OH": 1, "H₂O": 2}, "the_ligands'_movable_protons_are_on": {"amine N": 1}, "free_energy_kJ_per_mol": 13}, {"form": "[Fe(C₂H₄NO₂)(C₂H₅NO₂)(OH)(H₂O)₃]⁺", "spin": "sextet", "shape": "octahedral", "donors": {"amine N of C₂H₄NO₂": 1, "carboxyl O of C₂H₅NO₂": 1, "H₂O": 3, "OH": 1}, "the_ligands'_movable_protons_are_on": {"amine N": 1}, "free_energy_kJ_per_mol": 22}]}, "its_clusters_with_outer_waters": [{"hydrogen_bonds_given_to_the_outer_waters": 8, "hydrogen_bonds_taken_from_them": 3, "ωB97M-V_charge_on_them_e": 0.29, "B3LYP-D4_bonds_to_the_centre_Å": {"carboxyl O of C₂H₄NO₂": [1.991, 1.997], "amine N of C₂H₄NO₂": [2.152, 2.153], "H₂O": [2.05, 2.074]}, "ωB97M-V_chemical_potential_less_that_with_no_outer_waters_kJ_per_mol": -38.9}], "the_first_cluster's_B3LYP-D4_atoms_Å": "Fe 0.000 0.000 0.000; N -1.884 0.608 0.843; C -1.700 1.023 2.239; C -0.242 1.369 2.512; O 0.598 1.051 1.589; O 0.095 1.898 3.582; H -2.213 1.395 0.274; H -2.562 -0.164 0.762; H -1.963 0.191 2.910; H -2.333 1.881 2.509; N 1.980 -0.829 -0.160; C 2.092 -2.080 0.602; C 0.718 -2.596 1.007; O -0.258 -1.766 0.881; O 0.571 -3.746 1.448; H 2.649 -0.131 0.189; H 2.177 -0.998 -1.157; H 2.617 -2.861 0.035; H 2.654 -1.907 1.532; O 0.533 1.582 -1.231; O -0.962 -0.697 -1.671; H 0.676 1.317 -2.176; H 1.326 2.122 -0.923; H -1.198 -1.672 -1.697; H -0.549 -0.442 -2.532; O 2.520 2.984 -0.262; H 3.065 2.356 0.285; H 3.132 3.413 -0.880; O -2.091 -4.130 0.805; H -2.421 -5.028 0.962; H -1.178 -4.096 1.180; O 0.630 0.321 -3.592; H 1.329 -0.384 -3.543; H 0.525 0.567 -4.522; O 0.762 -3.890 -2.794; H -0.165 -3.689 -2.525; H 0.684 -4.426 -3.597; O 0.486 4.532 1.009; H -0.289 4.188 0.519; H 1.239 4.036 0.628; O -4.335 -2.390 -1.987; H -4.435 -1.570 -2.493; H -4.206 -2.101 -1.052; O -1.715 -3.228 -1.788; H -2.642 -3.032 -2.062; H -1.808 -3.611 -0.883; O -3.662 -1.819 0.646; H -3.130 -2.629 0.819; H -4.377 -1.840 1.299; O 3.756 1.159 1.278; H 4.724 1.139 1.303; H 3.467 1.384 2.201; O 2.306 -1.670 -3.000; H 3.128 -1.893 -3.463; H 1.768 -2.504 -2.976; O 2.856 1.810 3.775; H 3.167 2.684 4.054; H 1.871 1.893 3.721; O -1.576 3.328 -0.555; H -0.897 2.772 -0.992; H -1.940 3.888 -1.256"}], "run_times": ["a search by a learned potential (OrbMol-v2, with a cheap continuum), with single points by B3LYP-D4 in C-PCM water in PySCF, 4 runs (3 to 28 atoms): 18 to 843 s each on 8 vCPUs (AMD EPYC).", "relaxation of the likeliest forms by B3LYP-D4 in C-PCM water, in PySCF, 9 runs (25 to 31 atoms): 584 to 1,467 s each on 16 vCPUs (AMD EPYC, Intel Xeon).", "a search by a learned potential (OrbMol-v2, with a cheap continuum), with single points and forces by B3LYP-D4 in C-PCM water in PySCF, 2 runs (25 to 28 atoms): 989 to 1,536 s each on 8 vCPUs (AMD EPYC, Intel Xeon).", "a search by a learned potential (OrbMol-v2, with a cheap continuum and a closed-shell stand-in for the centre), with single points and forces by B3LYP-D4 in C-PCM water in PySCF (25 atoms): 1,094 s on 8 vCPUs (AMD EPYC).", "relaxation of the likeliest forms by B3LYP-D4 in C-PCM water, in PySCF, 2 runs (3 to 9 atoms): 17 to 30 s each on 4 vCPUs (AMD EPYC).", "vibrations by B3LYP-D4 in C-PCM water, in PySCF, 2 runs (3 to 9 atoms): 5 to 64 s each on 4 vCPUs (AMD EPYC, Intel Xeon).", "def2-TZVPD single points in PySCF, in four functionals in SMD water, and in ωB97M-V also in C-PCM and a vacuum, 15 runs (3 to 25 atoms): 11 to 1,795 s each on 4 vCPUs (AMD EPYC, Intel Xeon).", "vibrations by B3LYP-D4 in C-PCM water, in PySCF, 4 runs (22 to 25 atoms): 717 to 1,240 s each on 16 vCPUs (AMD EPYC, Intel Xeon).", "a search of outer waters by a learned potential (OrbMol-v2, with a cheap continuum), 7 runs (45 to 67 atoms): 724 to 1,472 s each on 32 vCPUs (AMD EPYC, Intel Xeon).", "relaxation with outer waters by B3LYP-D4 in C-PCM water, in PySCF, 4 runs (61 to 67 atoms): 1,219 to 2,198 s each on 32 vCPUs (AMD EPYC, Intel Xeon).", "vibrations with outer waters by B3LYP-D4 in C-PCM water, in PySCF, 13 runs (45 to 61 atoms): 1,414 to 2,582 s each on 32 vCPUs (AMD EPYC, Intel Xeon).", "def2-TZVPD single points in PySCF, in three functionals in SMD water, 4 runs (61 to 67 atoms): 1,507 to 2,269 s each on 32 vCPUs (AMD EPYC).", "relaxation with outer waters by B3LYP-D4 in C-PCM water, in PySCF, 3 runs (45 atoms): 525 to 1,038 s each on 16 vCPUs (AMD EPYC).", "def2-TZVPD single points in PySCF, in three functionals in SMD water, 3 runs (45 atoms): 602 to 894 s each on 16 vCPUs (AMD EPYC).", "a search by a learned potential (OrbMol-v2, with a cheap continuum), with single points by B3LYP-D4 in C-PCM water in PySCF, 2 runs (31 atoms): 977 to 1,075 s each on 16 vCPUs (AMD EPYC, Intel Xeon).", "a search by a learned potential (OrbMol-v2, with a cheap continuum), with single points and forces by B3LYP-D4 in C-PCM water in PySCF, 2 runs (31 atoms): 1,059 to 1,324 s each on 16 vCPUs (AMD EPYC).", "a search by a learned potential (OrbMol-v2, with a cheap continuum and a closed-shell stand-in for the centre), with single points and forces by B3LYP-D4 in C-PCM water in PySCF (31 atoms): 936 s on 16 vCPUs (Intel Xeon).", "def2-TZVPD single points in PySCF, in four functionals in SMD water, and in ωB97M-V also in C-PCM and a vacuum, 11 runs (28 to 31 atoms): 1,011 to 1,806 s each on 8 vCPUs (AMD EPYC, Intel Xeon).", "vibrations by B3LYP-D4 in C-PCM water, in PySCF, 2 runs (28 to 31 atoms): 886 to 1,585 s each on 32 vCPUs (AMD EPYC)."]}